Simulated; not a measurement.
{"formula": "LiBaF4", "space_group": "P-1", "property": "magnetic ground state among collinear orders", "method": {"name": "r²SCAN", "program": "dft", "known_error": "On insulators without a U in our tests, it told rightly whether a magnet has a net moment or is an antiferromagnet in 124 of 135, missed measured ordered moments by 0.4 μB on average, and gave an order to 9 of 22 that really have none. Its competing phases and elements may have used any of our builds. Put on one zero, their energies agreed within 0.13 meV per atom in nine of ten, but about one magnetic run in fifty ended in another state."}, "notes": ["The moments are spins alone, and a site's is that within a sphere whose radius is about 0.4 of its atom's shortest bond.", "A label such as F1 counts that element's sites, in the structure's order.", "Where the moments lie on non-metals, the gap in r²SCAN can be far narrower than a hybrid functional's."], "caution": "Some of these results are doubtful; see the notes after them.", "values": {"magnetic_order": "ferromagnetic", "kind_of_order_is_decided_in_this_method": false, "net_moment_μB_per_formula_unit": 1.0, "magnetisation_T": 0.13, "site_moments_μB": {"F1": 0.45, "F3": 0.46, "F4": 0.04}}, "structure": {"cell": {"a": 5.059, "b": 5.115, "c": 7.382, "alpha": 104.86, "beta": 108.54, "gamma": 90.73}, "sites": [["Li", "2i", 0.1863, 0.2999, 0.2376], ["Ba", "2i", 0.3789, 0.1805, 0.7458], ["F", "2i", 0.1132, 0.5909, 0.9415], ["F", "2i", 0.1406, 0.0279, 0.3423], ["F", "2i", 0.3377, 0.6049, 0.4603], ["F", "2i", 0.4608, 0.2525, 0.1284]], "relaxed_in": "r²SCAN", "starting_structure": "a calculated one from the Alexandria database"}, "ground_state": {"method": "r²SCAN", "program": "dft", "energy_above_hull_meV_per_atom": 82}, "notes_on_the_results": {"notes": ["The lowest orders that were compared lie within 1 meV per magnetic atom of each other, so in this method the crystal would order only below about 10 K, if at all, unless other pairs of spins couple more strongly.", "The magnetic order is undecided, since the lowest states are too close to rank with confidence. One of them has opposed spins and no net moment, and the values are for another.", "This is the lowest state found from 36 collinear starts. With the full k-points, and relaxed only where that promised a gain, the best other state, in which the share of pairs that are opposed is none of F1–F3 at 3.02 Å, all of F3–F3 at 3.83 Å and none at 4.17 Å, lies within 0.1 meV per magnetic atom of it. The gap depends on the order: in r²SCAN and on the same k-points, another state, with opposed spins and no net moment, has a gap that is 0.08 eV wider. The atoms that count as magnetic here are half of the F."]}}